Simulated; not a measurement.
{"formula": "PdCu5Al6", "space_group": "Cmmm", "property": "optical response and colour of a metal", "method": {"name": "r²SCAN", "program": "dft", "known_error": "In our tests on 21 metals, its reflectance near 633 nm missed the measured one by 4 percentage points in the median, but by 19 to 28 in copper, TiN and AuAl₂, and in an earlier test by 38 in VN."}, "notes": ["The spectrum is that of independent particles, without local fields or spin–orbit coupling. The free electrons' damping isn't calculated, but taken as 0.1 eV. The transitions between bands are smeared by 0.1 eV, and their lifetimes, which would smooth peaks and dips, are left out.", "A reflectance is a flat surface's at normal incidence, and the colour is that of its mirror reflection in daylight. They and ε are means over polarisations. The film is free-standing and has that mean ε, and the sunlight is AM1.5G. The sphere is far smaller than the wavelength, and a value for a range is a mean over photon energy.", "r²SCAN puts the filled d bands of Cu too high, so any transitions from them begin too low, in a true metal by some tenths of an eV.", "The lowest plasmon is taken as the first energy at which ε₁ rises through zero with an ε₂ under 2, or under 5 if that zero is sharp. The strongest peak of energy loss can lie far higher. Over 8 eV ε₁ often grazes zero, so the plasmon can be many eV wide, and another zero could have counted. Its energy hasn't been tested against measurement."], "structure": {"cell": {"a": 4.245, "b": 12.659, "c": 5.863}, "sites": [["Pd", "2a", 0, 0, 0], ["Cu", "2d", 0, 0, 0.5], ["Cu", "4i", 0, 0.3336, 0], ["Cu", "4j", 0, 0.3329, 0.5], ["Al", "4l", 0, 0.5, 0.2567], ["Al", "8n", 0, 0.169, 0.251]], "relaxed_in": "r²SCAN", "starting_structure": "a calculated one from the Alexandria database"}, "values": {"unscreened_plasma_energy_of_free_electrons_eV": 5.42, "least_unscreened_plasma_energy_over_polarisations_eV": 5.08, "polarisation_of_plasmon_and_onset": "along a", "lowest_plasmon_eV": 16.49, "interband_onset_eV": null, "reflectance_percent": {"450 nm": 70, "550 nm": 68, "633 nm": 68, "650 nm": 68}, "permittivity_at_633_nm": {"ε1": -11, "ε2": 33}, "interband_ε2": {"0.5 eV": 75, "0.75 eV": 39, "1 eV": 38, "1.25 eV": 41, "1.5 eV": 42, "2 eV": 32, "3 eV": 15, "5 eV": 5.4}, "plasmonic_quality_−ε1/ε2_at_633_nm": 0.34, "colour_CIELAB": {"L*": 86, "a*": 0, "b*": -1, "C*": 1}, "sunlight_absorbed_by_an_opaque_piece_percent": 30, "daylight_through_a_10_nm_film_percent": 13, "width_of_hyperbolic_range_eV": 0.0, "absorption_of_a_small_sphere_in_water_um2_per_um3": {"400 to 700 nm": 9.7, "700 to 1350 nm": 3.4}, "mean_interband_ε2_from_800_to_2500_nm": 43}, "ground_state": {"method": "r²SCAN", "program": "dft", "energy_above_hull_meV_per_atom": 41, "magnetic_order": "none"}, "notes_on_the_results": {"notes": ["The free electrons' plasma energy is 5.42 eV (5.7 along a, 5.5 along b and 5.1 along c). The plasmon is given for light polarised along a, where the crystal conducts best. With the transitions between bands, the lowest plasmon lies at 16.49 eV, where that polarisation's ε₁ rises through zero and ε₂, with the free electrons' part, is 0.64.", "For light polarised along a, the ε₂ of the transitions between bands is already over 1 at 0.3 eV, the lowest energy that is looked at, so no onset is given. A clear window, in which it stays under 1 just above the plasmon, is looked for only where the plasmon lies under 5 eV.", "At 633 nm, depending on the polarisation, it reflects 71% along a, 68% along b and 65% along c, a contrast of 6 points.", "The absorption of a small sphere of it in water has no strong, clear peak between 0.5 and 5 eV, but rises to 95 μm² per μm³ by 5 eV. The sphere's plasmon needs ε₁ near −3.5 and a small ε₂.", "From 1.03 eV to 1.39 eV, ε₁ is negative for one polarisation and positive for another. But to count as hyperbolic it has to be larger in size than ε₂ in both, and no such range is 0.05 eV wide. Within that stretch it comes nearest at 1.12 eV, where ε is −20 + 42i along a, −6.2 + 40i along b and 5.0 + 40i along c."]}, "run_times": {"this_property": ["r²SCAN single point with independent-particle optics (12 atoms, 420 k-points, 210-point k-mesh for the optics, 122 bands, k·p interpolation between the k-points): 1.7 min on 4 vCPUs (AMD EPYC)."]}}